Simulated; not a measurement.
{"formula": "ZnGaAlSe4", "space_group": "I-4", "property": "lattice thermal conductivity", "of": {"temperature_K": 600}, "method": {"name": "the phonons' Boltzmann equation with three-phonon, four-phonon and isotope scattering, and wave-like tunnelling between branches, on forces from r²SCAN", "program": "The DFT code, phono3py 4.13 and FourPhonon 1.3, with our own scripts for the force constants", "known_error": "In our test of r²SCAN near 300 K on 44 crystals that are bonded in three dimensions, it lay typically 13% above single crystals' measured values and 50% above polycrystals', and one in ten was off by a factor of 2."}, "notes": ["Ga and Al are ordered here on sites with like surroundings, over which a real sample may mix them at random. The conductivity is the ordered model's. Scattering by disorder is left out, so the disordered alloy's may be several times lower, above all where it mixes unlike masses.", "The conductivity is a mean over directions, for the perfect lattice as it is at 0 K, whether or not that survives to this temperature.", "The force constants were fitted to the forces in 206 randomly displaced supercells, with Born charges found by perturbation theory with r²SCAN.", "The strongest bonds set the cubic forces' share, which says little of a loosely held atom.", "The carriers' medians are weighted by the heat that each mode carries, and that of the free path needn't be the product of the other two. These medians follow whichever modes still carry the heat, so more scattering can raise them.", "Branches are counted from the lowest at each wavevector.", "The phonons' mesh has 1,694 wavevectors, and a listed mode's share of the heat is that of all its equivalent wavevectors together. The modes nearest Γ also stand for the longer waves that the mesh misses, so their shares, and those of the lowest frequencies, depend on the mesh.", "Tunnelling between branches is in the conductivity, and is left out of the shares of the heat and of the medians.", "Wavevectors q are in the reciprocal axes of the conventional cell.", "The remaining notes are on the crystal's structure and ground state.", "The gap in r²SCAN is typically 20 to 30% too narrow, by our tests."], "values": {"conductivity_W_per_m_K": 4.0, "conductivity_by_axis_W_per_m_K": {"a": 3.5, "b": 3.5, "c": 5.0}, "isotopically_pure_conductivity_W_per_m_K": 4.1, "conductivity_in_100_nm_grains_W_per_m_K": 2.5, "conductivity_by_axis_within_one_100_nm_grain_W_per_m_K": {"a": 2.2, "b": 2.2, "c": 3.0}, "frequency_below_which_heat_is_carried_in_100_nm_grains_cm-1": {"50%": 49, "90%": 95}, "percent_of_heat_by_the_lowest_three_branches_in_100_nm_grains": 83, "lattice_thermal_diffusivity_mm2_per_s": 2.4, "isochoric_heat_capacity_MJ_per_m3_K": 1.68, "heat_carriers": {"median_free_path_nm": 57, "median_speed_km_per_s": 2.2, "median_lifetime_ps": 23, "percent_of_heat_capacity_that_carries_half_the_heat": 1.0}, "frequency_below_which_heat_is_carried_cm-1": {"50%": 39, "90%": 75}, "percent_of_heat_by_frequency_cm-1": {"0 to 20": 17, "20 to 40": 34, "40 to 60": 32, "60 to 80": 9, "80 to 100": 3, "100 to 120": 2, "over 120": 3}, "percent_of_heat_by_branch": {"1": 36, "2": 29, "3": 24, "4": 2, "5": 1, "6": 2, "7 to 21": 6}, "modes_that_carry_the_most_heat": [{"branch": 3, "at": "q = (1/11, 0, 1/7)", "equivalent_wavevectors": 8, "frequency_cm-1": 30, "speed_km_per_s": 4.1, "lifetime_ps": 37, "percent_of_heat": 3.0}, {"branch": 3, "at": "q = (1/11, 0, 0)", "equivalent_wavevectors": 4, "frequency_cm-1": 20, "speed_km_per_s": 3.6, "lifetime_ps": 75, "percent_of_heat": 2.8}, {"branch": 1, "at": "q = (1/11, 0, 1/7)", "equivalent_wavevectors": 8, "frequency_cm-1": 13, "speed_km_per_s": 1.9, "lifetime_ps": 130, "percent_of_heat": 2.4}, {"branch": 3, "at": "q = (0, 0, 1/7)", "equivalent_wavevectors": 2, "frequency_cm-1": 17, "speed_km_per_s": 4.0, "lifetime_ps": 130, "percent_of_heat": 2.2}, {"branch": 2, "at": "q = (1/11, 0, 0)", "equivalent_wavevectors": 4, "frequency_cm-1": 15, "speed_km_per_s": 2.7, "lifetime_ps": 94, "percent_of_heat": 2.1}, {"branch": 1, "at": "q = (1/11, 0, 0)", "equivalent_wavevectors": 4, "frequency_cm-1": 14, "speed_km_per_s": 2.6, "lifetime_ps": 98, "percent_of_heat": 2.0}, {"branch": 3, "at": "q = (1/11, 1/11, 1/7)", "equivalent_wavevectors": 8, "frequency_cm-1": 39, "speed_km_per_s": 4.1, "lifetime_ps": 23, "percent_of_heat": 1.6}, {"branch": 1, "at": "q = (1/11, 0, 2/7)", "equivalent_wavevectors": 8, "frequency_cm-1": 22, "speed_km_per_s": 2.5, "lifetime_ps": 71, "percent_of_heat": 1.6}], "heat_capacity_weighted_anharmonic_linewidth_percent_of_frequency": 1.9, "cubic_forces_at_classical_thermal_displacements_percent_of_harmonic": 26, "four_phonon_percent_of_heat_carrying_phonons_scattering": 14, "tunnelling_percent_of_conductivity": 2}, "structure": {"cell": {"a": 5.566, "c": 10.94}, "sites": [["Zn", "2a", 0, 0, 0], ["Ga", "2c", 0, 0.5, 0.25], ["Al", "2b", 0, 0, 0.5], ["Se", "8g", 0.2362, 0.2539, 0.6309]], "relaxed_in": "r²SCAN", "starting_structure": "a calculated one from the Open Quantum Materials Database"}, "ground_state": {"method": "r²SCAN", "program": "dft", "energy_above_hull_meV_per_atom": 1, "magnetic_order": "none"}, "notes_on_the_results": {"notes": ["The conductivity would be 18% higher without four-phonon scattering, and 1% lower in the relaxation-time approximation.", "Our own correction for the longest sound waves, which phono3py's mesh samples poorly, gives 10% of the conductivity.", "The grains' walls are taken to scatter every phonon. The conductivity in grains includes 0.10 W/(m K) of tunnelling, which was calculated again with the walls' scattering added to the modes' widths. The values by axis within one grain include tunnelling.", "By the fitted force constants, the lowest optical mode at Γ is 83 cm⁻¹, moving the atoms mostly perpendicular to c, with 59% of its kinetic energy on Se, 29% on Zn and 10% on Ga; and the lowest mode of the waves that double the cell, at q = (1/2, 0, 1/2), is 52 cm⁻¹, with 59% of its kinetic energy on Se, 20% on Ga and 17% on Zn. A mode can be low because its atoms are heavy, so these shares needn't show which atom is held most loosely.", "A separate calculation of its harmonic spectrum, by frozen waves, found no imaginary mode at its own wavevectors."]}, "run_times": {"this_property": ["Drawing of randomly displaced supercells: 2 s on 4 vCPUs (AMD EPYC).", "r²SCAN single point, 40 runs: from 10 s (21 atoms, 32 k-points) to 22 s (35 atoms, 24 k-points) on 16 vCPUs (AMD EPYC), summing to 8.5 min.", "r²SCAN single point, 170 runs: from 11 s (21 atoms, 12 k-points) to 37 s (35 atoms, 9 k-points) on 4 vCPUs, summing to 74 min.", "r²SCAN DFPT permittivity and Born charges with their ground state (7 atoms, 5×5×5 k-mesh, further k-points of its own for the field's response): 11 s on 16 vCPUs (AMD EPYC).", "phono3py and FourPhonon, phonon Boltzmann transport with three-phonon scattering and randomly sampled four-phonon processes, after a fit of force constants to given forces (7 atoms, 1,694 three-phonon q-points): 4.5 min on 16 vCPUs (Intel Xeon).", "Together these used 8.4 vCPU-hours."]}}